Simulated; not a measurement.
{"formula": "KCu3S2", "space_group": "C2/m", "property": "relaxed structure and ground state", "method": {"name": "PBEsol", "program": "dft", "in_general": "The crystal is relaxed with density functional theory in a plane-wave PAW code, using PBEsol, a GGA functional, with spin. DFT starts from a learned potential's guess (PET-MAD or PET-OMat) where that lies near the starting structure, and from the starting structure too where the guess goes far. A few collinear magnetic orders are tried wherever a moment survives, and the relaxation keeps the starting symmetry unless such an order lowers it. All this is at 0 K, for perfectly ordered crystals, without zero-point energy, spin–orbit coupling, a Hubbard U or long-range dispersion forces."}, "values": {"volume_Å3_per_atom": 17.18, "density_g_per_cm3": 4.73, "formation_energy_eV_per_atom": -0.495, "band_gap_eV": 0.44, "least_direct_gap_eV": 0.49, "magnetic_order": "none"}, "structure": {"cell": {"a": 14.352, "b": 3.823, "c": 8.164, "beta": 113.04}, "sites": [["K", "4i", 0.1356, 0, 0.0463], ["Cu", "4i", 0.0613, 0, 0.4075], ["Cu", "4i", 0.3111, 0, 0.5758], ["Cu", "4i", 0.4074, 0, 0.3618], ["S", "4i", 0.1929, 0, 0.6867], ["S", "4i", 0.4783, 0, 0.7645]], "relaxed_in": "PBEsol", "starting_structure": "a measured one from the Crystallography Open Database", "before_relaxation": {"space_group": "C2/m", "cell": {"a": 14.773, "b": 3.946, "c": 8.182, "beta": 113.5}, "sites": [["K", "4i", 0.1346, 0, 0.0433], ["Cu", "4i", 0.0606, 0, 0.4021], ["Cu", "4i", 0.3116, 0, 0.5735], ["Cu", "4i", 0.4036, 0, 0.3564], ["S", "4i", 0.1953, 0, 0.6847], ["S", "4i", 0.4796, 0, 0.7605]]}}, "measured": ["Measured at an unlisted temperature: a = 14.773 Å, b = 3.946 Å, c = 8.182 Å and β = 113.50° (Zeitschrift für Naturforschung B 32, 11, 1977; COD 7221193). The relaxed volume is 5.8% smaller. In the measured cell, the relaxed fractional coordinates put every atom within 0.06 Å of its measured place."], "notes_on_the_results": {"notes": ["Relaxed KCu₃S₂: space group C2/m, 12 atoms in the primitive cell, 17.18 Å³ per atom, 4.73 g/cm³", "Neighbours: K has 7 S at 3.16 to 3.34 Å. Cu1 has 3 S (2 at 2.31 and 1 at 2.32 Å) and 7 Cu at 2.60 to 2.83 Å. Cu2 has 2 S at 2.21 and 2.29 Å (120° apart) and 5 Cu (2 at 2.56, 2 at 2.61 and 1 at 2.62 Å) [2 more S at 2.86 Å]. Cu3 has 3 S (1 at 2.25 and 2 at 2.33 Å) and 6 Cu at 2.60 to 2.83 Å [1 more S at 3.04 Å]. S1 has 4 Cu (1 at 2.21, 1 at 2.32 and 2 at 2.33 Å) and 3 K (2 at 3.20 and 1 at 3.34 Å). S2 has 4 Cu (1 at 2.25, 1 at 2.29 and 2 at 2.31 Å) and 4 K (2 at 3.16 and 2 at 3.27 Å) [SCu₄K₄ square antiprism]. The shortest K–Cu distance is 3.45 Å and K–K 3.66 Å.", "Formation energy: −0.495 eV per atom, from bcc K (space group Im-3m), fcc Cu (space group Fm-3m) and orthorhombic S₈ (space group Fddd).", "Magnetism: no moments survive from a start with parallel spins.", "Band gap (PBEsol): 0.44 eV, indirect, from the zone-boundary point k = (1, 0, −0.5) to Γ. The least direct gap is 0.49 eV, at Γ. Here k is in the reciprocal axes of the conventional cell."]}, "run_times": {"this_calculation": ["PBEsol single point, 3 runs (12 atoms): from 10 s (48 k-points, spin-polarised) to 19 s (288 k-points) on 4 vCPUs (AMD EPYC), summing to 44 s.", "PBEsol relaxation (12 atoms, 96 k-points, 6 steps): 5 s on 16 vCPUs (AMD EPYC).", "PBEsol single point with band energies (12 atoms, 108 k-points, bands at 183 k-points): 9 s on 16 vCPUs (AMD EPYC).", "PBEsol single point with band energies (12 atoms, 108 k-points, bands at 21 k-points): 12 s on 4 vCPUs (AMD EPYC).", "Together these used 7.5 vCPU-minutes."]}}